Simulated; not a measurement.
{"formula": "CaTiSiO5", "space_group": "C2/c", "property": "point defect", "of": {"defect": "F on O's site", "site": ["O", "4e", 0, 0.0702, 0.25]}, "method": {"name": "r²SCAN supercell at one k-point, searched from several starting structures in PBEsol, corrected for its size, and set against HSE06's band edges", "program": "VASP 6.6.1, with our DFT code for the band edges and the permittivity, and pydefect 0.10.1 for the correction"}, "notes": ["Charges from +1 to −1 were calculated, in a supercell of 80 atoms whose images lie 9.9 Å apart. There, at one mean-value k-point, away from Γ, VASP relaxed twelve defect structures with PBEsol, and then, with r²SCAN, the best at each charge that the defect held. A relaxation stops, often at its first step in the second functional, once it is predicted to gain under 4 meV more in the first or 8 meV in the second, and that gain is counted. One that runs out of steps may have up to 50 meV left. The size correction (after Kumagai and Oba) uses a static permittivity of 13 to 191 by axis. Of three sites it is on the one that is lowest at a charge of +1, by 0.92 and 1.15 eV in PBEsol. Its other charges were started only there, and on another site its levels may differ.", "Only the nearest neighbours are listed, so longer bonds may be left out. In such a compound of Ti, HSE06's gap may be too wide as well as too narrow, and the levels' depths err with it. The edges' error also passes into the formation energies of charged states, and of those with a shallow or localised carrier.", "The remaining notes are on the crystal's structure and ground state.", "A measured crystal that otherwise matches it is reported with a distortion to a lower symmetry, which the calculated one lacks.", "In a wide-gap oxide of Ti, V, Nb, Ta, Mo or W, the gap in r²SCAN is typically 0 to 15% below the measured edge of absorption, by our tests."], "caution": "Some of these results are doubtful; see the notes after them.", "values": {"host_band_gap_eV": 4.69, "stable_charges": [1, 0], "further_charges_may_be_stable": true, "transition_levels": [{"charges": "+1/0", "above_valence_band_eV": 3.88, "below_conduction_band_eV": 0.81, "kind": "electron localised at the defect"}], "formation_energy_with_fermi_level_at_valence_band_top_eV": {"+1": -4.1, "0": -0.22}, "formation_energy_with_fermi_level_in_mid_gap_eV": -1.76, "growth_for_these_energies": {"favours_the_defect": "most", "chemical_potentials_from_elements_at_0_K_eV": {"F": -4.77, "O": -4.27}, "in_equilibrium_with": ["solid CaF₂ from the Materials Project", "solid SiO₂ from the Materials Project", "solid Ti₂O₃ from the Materials Project", "solid Ca₃Ti₂Si₃O₁₂ from the Materials Project"]}, "unpaired_electrons": {"+1": 0, "0": 1}, "capture_of_a_carrier": {"charge_before": 0, "captures": "hole", "zero_phonon_line_eV": 3.88, "relaxation_energy_eV": 1.02, "mean_phonon_energy_meV": 91, "huang_rhys_factor": 11.1, "classical_barrier_to_nonradiative_capture_eV": 2.01, "emission_peak_if_radiative_eV": 2.86, "emission_width_at_300_K_eV": 0.74}}, "structure": {"cell": {"a": 6.574, "b": 8.697, "c": 7.038, "beta": 113.81}, "sites": [["Ca", "4e", 0, 0.3296, 0.25], ["Ti", "4a", 0, 0, 0], ["Si", "4e", 0, 0.681, 0.25], ["O", "4e", 0, 0.0702, 0.25], ["O", "8f", 0.1013, 0.2125, 0.6169], ["O", "8f", 0.1853, 0.4352, 0.9102]], "relaxed_in": "r²SCAN", "starting_structure": "a calculated one from the Materials Project"}, "ground_state": {"method": "r²SCAN", "program": "our DFT code", "energy_above_hull_meV_per_atom": 0, "magnetic_order": "none"}, "notes_on_the_results": {"notes": ["Its formation energy is below zero at every Fermi level, so either the crystal takes up this defect in bulk, or a competing phase that would limit it isn't listed.", "Aligned by the mean electrostatic potential, HSE06's valence-band top lies 0.75 eV below r²SCAN's, and its conduction-band bottom 0.48 eV above r²SCAN's, whose gap is 3.46 eV with the supercell's settings. Unless it is said below, a deep level stays put while those edges move, so its depth changes by that edge's shift.", "At the level (+1/0) the electron is localised on a single Ti (one with 1 F and 5 O neighbours). Its energy is taken from the orbital that it fills, in the distorted cell with that orbital empty, since r²SCAN would spread it out, and moves with the conduction-band bottom from r²SCAN to HSE06. It isn't known whether the defect can turn negative, since no starting structure put a second electron into the first one's distortion.", "At a charge of +1, it has 2 Ti at 2.02 Å and 1 Ca at 2.24 Å, where O had 2 Ti at 1.86 Å and 1 Ca at 2.26 Å. At a charge of 0 the defect has the localised electron. 88% of its orbital is on one Ti. The Ti's 5 bonds to O, of 1.75 to 2.01 Å, lengthen by between 0.06 and 0.11 Å, and its bond to F, of 2.02 Å, shortens by 0.01 Å.", "At a charge of 0 the defect can capture a hole from the valence-band top, which frees 3.88 eV. The atoms then move, by 2.0 amu^½ Å in mass-weighted distance, and give 1.02 eV to phonons, so the emission peaks at 2.86 eV. Of that relaxation, 0.40 eV is the correction for the cell's size, mostly for the ions' polarisation beyond it. The motion and its forces are only those within the cell. By the forces that set off that motion, the phonons' mean energy is 91 meV, and so the Huang–Rhys factor is 11. That makes the band 0.72 eV wide at half its height in the cold, and 0.74 eV at 300 K. The two states' parabolas cross 2.0 eV up, which is the classical barrier to capture without light. Any error in HSE06's gap passes into these energies. Stiff modes rule the phonons' mean energy, so the Huang–Rhys factor is a lower bound. The hole is taken from its band's edge, though by this method it first traps itself in this crystal, by 0.99 eV, which would lower the zero-phonon line by as much. In our tests in GaN, this method's emission peaks were 0.15 to 0.9 eV too low.", "At a charge of −1 the extra electrons spread widely from each of the search's usual starting structures that settled in PBEsol, whose conduction band lies too low. A DX centre isn't ruled out.", "By this method an electron also traps itself in the perfect crystal, by 0.60 eV, so no more than the rest of its depth binds it to the defect.", "F₂ and O₂ are taken as no richer than at 1000 K and 1 bar, and all else is at 0 K. With the Fermi level less than 4.10 eV above the valence-band top its energy is below zero, so it would form until it had pushed the Fermi level back."], "on_the_method": {"known_error": "Twenty donors' levels were 0.15 eV from measured ones on average, but the seven deeper than 0.1 eV were 0.4 off and the worst 1.4; formation energies were 0.5 eV off for Schottky and Frenkel pairs, nearly all in halides, and a like calculation of neutral oxygen vacancies was 0.8 eV off."}}, "run_times": {"this_property": ["Our DFT code, r²SCAN single point (16 atoms, 48 k-points): 8 s on 4 vCPUs (AMD EPYC).", "Our DFT code, HSE06 single point with band energies (16 atoms, 30 k-points, bands at 5 k-points): 61 s on 16 vCPUs (AMD EPYC).", "Our DFT code, r²SCAN single point with band energies (16 atoms, 120 k-points, bands at 4 k-points): 12 s on 4 vCPUs (AMD EPYC).", "Our DFT code, r²SCAN DFPT Γ-point phonons, permittivity and Born charges with their ground state (16 atoms, 48 k-points, further k-points of its own for the field's response): 27 s on 16 vCPUs (AMD EPYC).", "Our DFT code, r²SCAN DFPT Γ-point phonons with their ground state (16 atoms, 245 k-points): 56 s on 16 vCPUs (AMD EPYC).", "pydefect, finite-size charge corrections, 14 runs: 3 to 5 s each on 4 vCPUs (AMD EPYC), summing to 57 s.", "Its runs, timed or not, include those on the perfect crystal, and any on an element, but not those behind its hull of competing phases."]}}